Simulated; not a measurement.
{"formula": "Ba2MgGa2P4", "space_group": "C2/m", "property": "lattice thermal conductivity", "of": {"temperature_K": 600}, "method": {"name": "the phonons' Boltzmann equation with three-phonon, four-phonon and isotope scattering, and wave-like tunnelling between branches, on forces from r²SCAN", "program": "The DFT code, phono3py 4.13 and FourPhonon 1.3, with our own scripts for the force constants", "known_error": "In our tests near 300 K, some in PBEsol, crystals that were too anharmonic for this method or had imaginary modes came out at 0.3 to 4 times the measured value."}, "notes": ["The crystal is taken as perfectly ordered, and any mixing of its elements on one kind of site, as in a solid solution, would usually lower the conductivity, and greatly if their masses differ widely.", "Wavevectors q are in the reciprocal axes of the conventional cell."], "caution": "Some of these results are doubtful; see the notes after them.", "values": {"conductivity_W_per_m_K": null}, "structure": {"cell": {"a": 15.57, "b": 3.944, "c": 7.37, "beta": 108.85}, "sites": [["Ba", "4i", 0.1223, 0, 0.5443], ["Mg", "2a", 0, 0, 0], ["Ga", "4i", 0.3335, 0, 0.0152], ["P", "4i", 0.214, 0, 0.1839], ["P", "4i", 0.4794, 0, 0.2307]], "relaxed_in": "r²SCAN", "starting_structure": "a calculated one from the Alexandria database"}, "ground_state": {"method": "r²SCAN", "program": "dft", "energy_above_hull_meV_per_atom": 72, "magnetic_order": "none"}, "notes_on_the_results": {"notes": ["The conductivity isn't settled, since at 600 K the calculated widths of its phonons are on average 11.4% of their frequencies, and we trust this perturbation theory only up to 8%. Without four-phonon scattering, whose calculated rates are unsure once they are so high, the mean width would be 5.7%. The fitted force constants give no imaginary phonon.", "The solution itself came to 0.89 W/(m K), as a mean over directions. That and the figures below may be far off, and count as no values. In our tests, crystals that were too anharmonic mostly came out at 0.4 to 0.9 times their measured conductivities, but CuI at 4 times. The force constants were fitted to the forces in 158 randomly displaced supercells, with Born charges found by perturbation theory with r²SCAN.", "By direction, the solution came to 0.72 W/(m K) along a, 1.24 along b and 0.69 along c, and its principal values are 0.66, 0.77 and 1.24. The lowest lies 27° from c.", "The heat capacity is 1.71 MJ/(m³ K). In displacements as large as classical thermal motion's, the cubic forces are 29% of the harmonic ones. The strongest bonds set that figure, which says little of a loosely held atom. Over all the modes, most of which carry little heat, the phonons' widths are on average 11.4% of their frequencies, and would be 5.7% without four-phonon scattering. Four-phonon collisions make 29% of the scattering of those that carry the heat.", "Half of the heat is carried by phonons below 43 cm⁻¹, and nine tenths below 178, in a spectrum that reaches 384. Half is carried by free paths of over 8.6 nm, in modes that hold 0.65% of the heat capacity. Half is carried by phonons that are faster than 2.4 km/s, and half by those that live longer than 3.6 ps. These medians follow whichever modes still carry the heat, so more scattering can raise them.", "By frequency, in steps of 50 cm⁻¹ from zero, the shares of the heat are 57, 20, 9, 6, 1 and 3%, with 3% above 300. By branch, counted from the lowest at each wavevector, the first 6 carry 14, 28, 22, 4, 4 and 1%, and the other 21 together 26%.", "These are the 8 modes with the largest shares of the heat on this mesh of 1,350 wavevectors, each with its number of equivalent wavevectors, its frequency, speed and lifetime, and their joint share: branch 3 at q = (0, 0, 1/9), ×2, 26 cm⁻¹, 4.9 km/s, 18 ps, 3.3%; branch 2 at q = (0, 1/15, 1/9), ×4, 23 cm⁻¹, 2.9 km/s, 22 ps, 2.6%; branch 3 at q = (1/5, 0, 0), ×2, 19 cm⁻¹, 4.3 km/s, 20 ps, 2.5%; branch 3 at q = (0, 1/15, 0), ×2, 30 cm⁻¹, 5.1 km/s, 9.2 ps, 2.2%; branch 3 at q = (1/5, 0, −1/9), ×2, 26 cm⁻¹, 4.4 km/s, 13 ps, 1.9%; branch 2 at q = (1/5, 1/15, 0), ×4, 21 cm⁻¹, 2.7 km/s, 16 ps, 1.7%; branch 2 at q = (1/5, 0, 0), ×2, 13 cm⁻¹, 2.8 km/s, 30 ps, 1.5%; branch 3 at q = (1/5, 1/15, −1/9), ×4, 35 cm⁻¹, 4.2 km/s, 6.1 ps, 1.5%. The modes nearest Γ also stand for the longer waves that the mesh misses, so their shares, and those of the lowest frequencies, depend on the mesh. The four-phonon rates are sampled at random, so the lifetime and share of a mode that is scattered mostly that way can be far off.", "It would be 47% higher without four-phonon scattering, the same with one isotope of each element, and the same by relaxation times, which treat every collision as resisting the flow. Tunnelling between modes gives 26% of it, or 0.23 W/(m K), which is left out of the shares of the heat above. Our own correction for the longest sound waves, which phono3py's mesh samples poorly, gives 9% of the conductivity. In grains of 100 nm, whose walls scatter every phonon, it is 0.78 W/(m K), or 88% as much. That includes 0.23 W/(m K) of tunnelling, which was calculated again with the walls' scattering added to the modes' widths. Of the heat in those grains, tunnelling aside, half is carried below 51 cm⁻¹ and nine tenths below 193, and the lowest three branches carry 57%. With tunnelling, the conductivity within such a grain is 0.62 W/(m K) along a, 1.14 along b and 0.56 along c. Tunnelling isn't calculated again for the mean values without four-phonon scattering and with one isotope of each element, but is held at 0.23 W/(m K).", "By the fitted force constants, the lowest optical mode at Γ is 51 cm⁻¹, moving the atoms mostly along b, with 98% of its kinetic energy on Ba; and the lowest mode of the waves that double the cell, at q = (0, 0, 1/2), is 39 cm⁻¹, moving the atoms mostly along b, with 59% of its kinetic energy on Ba, 22% on Ga and 16% on P. Under 40 cm⁻¹ the fit can be off by tens of cm⁻¹, and can hide a weak instability. A mode can be low because its atoms are heavy, so these shares needn't show which atom is held most loosely.", "At 600 K its phonons are strongly damped. Heat then also shifts their frequencies, which is left out, and can change the value by a third or more.", "A separate calculation of its harmonic spectrum, by frozen waves, found no imaginary mode at its own wavevectors.", "The remaining notes are on the crystal's structure and ground state.", "At its size, the gap in r²SCAN is typically 20 to 40% too narrow, by our tests, and can be under half the real one."]}, "run_times": {"this_property": ["Drawing of randomly displaced supercells: 1 s on 4 vCPUs (Intel Xeon).", "r²SCAN single point, 74 runs: from 6 s (45 atoms, 6 k-points) to 19 s (45 atoms, 10 k-points) on 16 vCPUs (AMD EPYC), summing to 14 min.", "r²SCAN single point, 88 runs: from 11 s (27 atoms, 2×2×2 k-mesh) to 25 s (36 atoms, 2×2×2 k-mesh) on 4 vCPUs (AMD EPYC), summing to 27 min.", "r²SCAN DFPT permittivity and Born charges with their ground state (9 atoms, 135 k-points, 450-point k-mesh for the density and further k-points of its own for the field's response): 1.7 min on 16 vCPUs (AMD EPYC).", "phono3py and FourPhonon, phonon Boltzmann transport with three-phonon scattering and randomly sampled four-phonon processes, after a fit of force constants to given forces (9 atoms, 1,350 three-phonon q-points): 6.3 min on 16 vCPUs (AMD EPYC).", "Together these used 7.6 vCPU-hours."]}}